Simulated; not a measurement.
{"property": "core-level binding energies and their shifts (XPS)", "surface": "Si₀.₅Ge₀.₅(100)-(2×1), with one H on each dimer atom", "species": "AlCl3 (aluminium trichloride), adsorbed whole. Its Al is bonded to 1 H of the surface.", "structure_from": "r²SCAN+rVV10 in our DFT code relaxed it, after a search with a learned potential. It's the lowest structure found in which the adsorbate stays whole, and its reactions, which may lead lower, weren't searched for. In that functional it lies at -0.82 eV from the clean slab and the free adsorbate.", "series": ["Core levels after adsorption of the methylaluminium chlorides on Si₀.₅Ge₀.₅(100)-(2×1), with one H on each dimer atom, changing the number of Cl", "Core levels after adsorption of compounds of Al on Si₀.₅Ge₀.₅(100)-(2×1), with one H on each dimer atom, changing the ligands", "Core levels after adsorption of the compounds MCl3 on Si₀.₅Ge₀.₅(100)-(2×1), with one H on each dimer atom, changing the central atom M", "Core levels after adsorption of AlCl3 on H-ended (100) faces, changing the semiconductor", "Core levels after adsorption of AlCl3 on Si₀.₅Ge₀.₅(100), changing how the surface is ended"], "slab": "The slab was cut from the bulk crystal, with 7 atomic layers and an H-capped back. The lowest 2 layers and their H are held. Here its cell has 28 Si, 28 Ge, 24 H, Al and 3 Cl in all, on 1.22 nm², which makes 0.82 of the added species per nm². The alloy is one random arrangement, with each layer half Ge and every dimer Si–Ge, whereas Ge gathers at a real face.", "definition": "A binding energy is the energy that takes one electron out of that atom's core shell, with the other electrons relaxed and the nuclei held, as in the main line of an X-ray photoelectron spectrum (XPS). It counts from the clean face's vacuum level, with the substrate's own lines held where they are on the clean face, as spectra are aligned in practice. A measured spectrum counts from the sample's Fermi level, and so lies several eV lower, so it's the distances between the lines here, the substrate's included, that compare with one. A shift is this line less the other, so that a positive one is a higher binding energy. Its initial-state part is the change in the depth of the shell's Kohn–Sham level without a hole, and its final-state part is the rest, which is negative where the hole is better screened. Satellites, multiplets and vibrations are left out.", "method": "Plane-wave PAW DFT in VASP 6.6.1, in r²SCAN, HSE06 and PBEsol, all on that one structure, with a cutoff of 450 eV, real-space projectors, Gaussian smearing of 0.05 eV, a shifted 2×2 mesh, and the Coulomb kernel cut off across the vacuum. The PAW files are Si_GW, Ge_d, H, Al_GW and Cl_GW. Each energy is the difference of two self-consistent total energies, with and without the hole (ΔSCF). The hole is spherical and has no spin, and the rest of the core is frozen. The runs have no spin. The electron leaves the slab. Our own classical correction turns the thin slab, with a hole in every cell, into a thick solid with one hole. It treats the hole as a charge in a layered dielectric (after Komsa and Pasquarello, Phys. Rev. Lett. 110, 095505, 2013), whose permittivity is the slab's own answer to a field in r²SCAN. With a hole the bands' fillings are held, with few or no empty bands, so VASP's warnings of too few bands and of their order are expected. The energy is minimised until a step gains under 3 meV, or for at most 16 steps (twice, if those still gain over 30), in PBEsol from the ground state's orbitals, and then in each other functional from the last one's. That aims at the state which grows out of the ground state, though where the hole pulls an empty level down, electrons can drift into it. Ge's 3d shell is in the valence, so a hole in its 3p shell stands in for one in 3d. HSE06 took one point of that mesh, plus r²SCAN's change from there to the whole mesh. Charges are Bader's, from critic2, and count the hole's own. They're only a rough guide to a shift, since a hole makes its atom's basin swell, and the border between two atoms of one element moves easily. So a species' gain of Bader electrons overstates what the hole draws from the slab, most of all where its atom is bonded to the surface. A bond here is a distance within about 0.4 Å of the sum of two covalent radii.", "scale": "The calculation gives only differences, so each functional is made to match one measured line of each element, which no shift depends on: Al 2p3/2 at 72.7 eV from the Fermi level in aluminium (as given by Preobrajenski et al., 2021), with HSE06 made to match r²SCAN on AlCl3 gas instead; Cl 2p3/2 at 207.39 eV in HCl gas (as given by Beach, 1985); Ge 3d5/2 at 36.85 eV in GeH4 gas (our estimate from the unresolved doublet's 36.9 eV in Perry and Jolly, 1973, on a later calibration); Si 2p3/2 at 107.1 eV in SiH4 gas (our estimate from the 107.3 eV that Ozaki et al., 2016 give for Si 2p, which we take for the doublet's centre). ", "known_errors": "Our lab check was on bare and ended faces of Si, Ge, diamond and SiC, small organic molecules on Si and Ge, and bare III–V faces. r²SCAN missed 31 measured shifts between two lines of one element in one sample by 0.12 eV on average, or 25% of their mean size (HSE06 by 0.12 eV and PBEsol by 0.14 eV), and by 0.6 at most, and had the right sign in 24 of the 25 of 0.2 eV or more. It missed 6 distances between lines of unlike elements by 0.17 eV on average, or 0.06% (HSE06 by 0.16 eV and PBEsol by 0.24 eV), and by 0.3 at most. In a change of those from one species or surface to another it missed by 0.23 eV, or 25% of the changes' mean size. That met our own marks. It had no case like this one, with such a species on this sort of substrate, so these values' errors may be larger. The scale of Al is set in a metallic crystal, and carries over to other materials less well. On such scales r²SCAN's binding energies of gases were off from measurements by -0.1 to +0.1 eV for Sn, -1.2 to -0.3 eV for Ti, -1.1 to -0.3 eV for Cr, +0.3 to +0.4 eV for Fe and +0.2 to +0.9 eV for Co (at most 0.3%), and no other element was tested. A distance between such a line and another element's has that error too, and shifts between like compounds should be surer. On the molecules by which we chose the PAW files, r²SCAN's shifts differed on average from those of all-electron PySCF, whose whole core relaxes, by 0.15 eV for Al (6%; 6 molecules; 0.09 eV in the final-state part alone), 0.09 eV for Cl (3%; 7 molecules; 0.03 eV in the final-state part alone), 0.04 eV for Ge (1%; 5 molecules; 0.10 eV in the final-state part alone) and 0.18 eV for Si (7%; 6 molecules; 0.11 eV in the final-state part alone). In tests on a few insulators and semiconductors, a line moved by 0.03 eV on average and 0.16 at most with the holes twice as far apart, at the same coverage (21 holes, in PBEsol); by 0.03 eV on average and 0.10 at most with a thicker slab (9 holes, in PBEsol); by 0.01 eV on average and 0.08 at most with a finer k-mesh (15 holes, in PBEsol); by 0.03 eV on average and 0.13 at most with a cutoff of 600 eV and exact projectors (9 holes, in r²SCAN). Between our thin slabs of one compound, the distance of the substrate's own lines from each other varies by up to about 0.4 eV (0.7 in SrTiO₃). No shift of a surface species from a free molecule was checked against measurements, and such a one also has the error of the face's vacuum level. The lines are for this coverage, and include the field of the species in the other cells. In three PBEsol tests outside metals, a quarter of the coverage moved a line by 0.14 to 0.37 eV, or 14 to 27% of the species' change to the vacuum level. A line also depends on its structure: bonds 0.02 Å shorter moved one molecule's Hf 4f by 0.22 eV.", "substrate": {"about": "Its own lines are of a hole on one atom near the clean slab's middle, which is only 4 Å under its outermost atoms, moved by their initial-state shifts to the mean of that element's atoms there.", "binding_energy_eV": {"Si 2p3/2": {"r²SCAN": 103.95, "HSE06": 104.0, "PBEsol": 104.08}, "Ge 3d5/2": {"r²SCAN": 33.63, "HSE06": 33.68, "PBEsol": 33.69}}, "standard_deviation_of_those_atoms'_levels_in_r²SCAN_eV": {"Si": 0.18, "Ge": 0.12}, "electronic_permittivity_in_the_slab's_middle_in_r²SCAN": 12.2, "change_of_the_vacuum_level_from_the_clean_face's_in_r²SCAN_eV": 0.78}, "lines": [{"line": "Al 2p3/2", "atom": "Al1", "which_is": "Al in AlCl3, bonded to H and 3 Cl", "atoms_like_it_with_itself": 1, "bond_lengths_ang": {"H": [1.8], "Cl": [2.09, 2.1, 2.11]}, "height_over_the_clean_face's_outermost_heavy_atom_ang": 2.7, "binding_energy_eV": {"r²SCAN": 79.64, "HSE06": 79.62, "PBEsol": 79.36}, "shifts": [{"from": "free AlCl3's Al bonded to 3 Cl", "eV": {"r²SCAN": -3.0, "HSE06": -3.01, "PBEsol": -3.05}, "initial-state_part_in_r²SCAN_eV": -1.13, "final-state_part_in_r²SCAN_eV": -1.87}], "in_r²SCAN": {"bader_charge_without_and_with_the_hole_e": [2.35, 2.43], "species'_gain_of_bader_electrons_with_the_hole": 0.25, "correction_for_the_hole's_images_already_included_eV": 2.87}}, {"line": "Cl 2p3/2", "atom": "Cl2", "which_is": "Cl in AlCl3, bonded to Al", "atoms_like_it_with_itself": 3, "bond_lengths_ang": {"Al": [2.1]}, "height_over_the_clean_face's_outermost_heavy_atom_ang": 3.0, "binding_energy_eV": {"r²SCAN": 203.83, "HSE06": 203.8, "PBEsol": 203.81}, "shifts": [{"from": "free AlCl3's Cl bonded to Al", "eV": {"r²SCAN": -2.6, "HSE06": -2.62, "PBEsol": -2.63}, "initial-state_part_in_r²SCAN_eV": -0.99, "final-state_part_in_r²SCAN_eV": -1.61}], "in_r²SCAN": {"bader_charge_without_and_with_the_hole_e": [-0.8, 0.01], "species'_gain_of_bader_electrons_with_the_hole": 0.15, "range_of_the_like_atoms'_initial-state_shifts_from_this_one_eV": [-0.15, 0.06], "correction_for_the_hole's_images_already_included_eV": 2.97}}], "agreement_of_the_functionals": {"shifts_whose_sign_they_agree_on": 2, "shifts_whose_sign_they_disagree_on": 0, "their_mean_span": "0.04 eV, or 1% of the shifts' mean size"}, "structure": {"about": "In Å, with z along the outward normal. The atoms with lines are numbered, and the rest of the species and the slab's nearest atoms follow.", "cell_ang": [[11.067, 0.0, 0.0], [0.0, 11.067, 0.0], [0.0, 0.0, 24.0]], "atoms": ["Al1 0.00 0.00 0.00", "Cl2 -2.02 0.48 0.31", "H 0.39 1.07 -1.39", "Cl 0.38 -1.94 -0.75", "Cl 1.46 0.81 1.26", "Ge -0.17 1.31 -2.88", "H 3.37 -2.11 -1.41", "H -2.64 -2.08 -1.39", "H 0.44 -5.00 -1.33", "Ge 1.75 2.21 -4.09", "Si -1.89 3.06 -2.78", "H -2.16 3.43 -1.37", "Ge -1.12 -0.66 -3.95", "H -5.12 0.47 -1.30", "H 2.94 3.57 -1.37"]}, "run_times": ["the ground state of a slab in VASP, in PBEsol and then r²SCAN, with its answer to a field (84 atoms): 832 s on 16 vCPUs (AMD EPYC).", "the ground state of a slab in VASP, in PBEsol and then r²SCAN and then HSE06 (84 atoms): 1,321 s on 16 vCPUs (Intel Xeon).", "a core hole of a slab in VASP, in PBEsol and then r²SCAN, 2 runs (84 atoms): 477 to 503 s each on 16 vCPUs (AMD EPYC).", "a core hole of a slab in VASP, in PBEsol and then r²SCAN and then HSE06, 2 runs (84 atoms): 862 to 1,118 s each on 16 vCPUs (AMD EPYC)."]}